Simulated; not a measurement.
{"formula": "Zn2SnSiN4", "space_group": "Pmn2_1", "property": "point defect", "of": {"defect": "Ni on Sn's site"}, "method": {"name": "r²SCAN supercell at one k-point, searched from several starting structures in PBEsol, corrected for its size, and set against HSE06's band edges", "program": "VASP 6.6.1, with our DFT code for the band edges and the permittivity, and pydefect 0.10.1 for the correction", "known_error": "Twenty-nine levels of Ti to Cu, nearly all in tetrahedral semiconductors, were 0.2 eV from measured ones on average, but both in gaps of over 3.5 eV were 0.8 too high; formation energies were 0.5 eV off for Schottky and Frenkel pairs, nearly all in halides, and a like calculation of neutral oxygen vacancies was 0.8 eV off."}, "notes": ["Charges from +4 to −4 were calculated, in a supercell of 64 atoms whose images lie 10.0 Å apart. There, at one mean-value k-point, away from Γ, VASP relaxed 45 defect structures with PBEsol, and then, with r²SCAN, the best at each charge that the defect held. A relaxation stops, often at its first step in the second functional, once it is predicted to gain under 4 meV more in the first or 8 meV in the second, and that gain is counted. One that runs out of steps may have up to 50 meV left. The size correction (after Kumagai and Oba) uses a static permittivity of 9.6 to 11.1 by axis.", "The remaining notes are on the crystal's structure and ground state.", "The gap in r²SCAN is typically 20 to 30% too narrow, by our tests."], "caution": "Some of these results are doubtful; see the notes after them.", "values": {"host_band_gap_eV": 2.55, "stable_charges": [1, 0, -1, -2], "further_charges_may_be_stable": true, "transition_levels": [{"charges": "+1/0", "above_valence_band_eV": 0.47, "below_conduction_band_eV": 2.08}, {"charges": "0/-1", "above_valence_band_eV": 1.14, "below_conduction_band_eV": 1.41}, {"charges": "-1/-2", "above_valence_band_eV": 2.35, "below_conduction_band_eV": 0.2}], "formation_energy_with_fermi_level_at_valence_band_top_eV": {"+2": 3.48, "+1": 3.4, "0": 3.88, "-1": 5.02, "-2": 7.37}, "formation_energy_with_fermi_level_in_mid_gap_eV": 3.74, "growth_for_these_energies": {"chemical_potentials_from_elements_at_0_K_eV": {"Ni": -1.1, "Sn": 0.0}, "in_equilibrium_with": ["the phases into which the crystal would decompose, in its place", "elemental Sn", "elemental Zn", "solid ZnSnN₂ from the Materials Project", "solid Ni₃Zn₂₂ from the Materials Project"]}, "unpaired_electrons": {"+1": 3, "0": 4, "-1": 3, "-2": 2}, "capture_of_a_carrier": {"charge_before": 0, "captures": "electron", "zero_phonon_line_eV": 1.41, "relaxation_energy_eV": 0.25, "mean_phonon_energy_meV": 77, "huang_rhys_factor": 3.2, "classical_barrier_to_nonradiative_capture_eV": 1.38, "emission_peak_if_radiative_eV": 1.16, "emission_width_at_300_K_eV": 0.34}}, "structure": {"cell": {"a": 6.348, "b": 5.623, "c": 5.256}, "sites": [["Zn", "4b", 0.2486, 0.1654, 0], ["Sn", "2a", 0, 0.347, 0.5001], ["Si", "2a", 0, 0.6733, 0.0013], ["N", "2a", 0, 0.3771, 0.8934], ["N", "2a", 0, 0.6765, 0.3331], ["N", "4b", 0.2246, 0.8224, 0.8881]], "relaxed_in": "r²SCAN", "starting_structure": "a calculated one from the Alexandria database"}, "ground_state": {"method": "r²SCAN", "program": "our DFT code", "energy_above_hull_meV_per_atom": 21, "magnetic_order": "none"}, "notes_on_the_results": {"notes": ["Aligned by the mean electrostatic potential, HSE06's valence-band top lies 0.69 eV below r²SCAN's, and its conduction-band bottom 0.24 eV above r²SCAN's, whose gap is 1.63 eV with the supercell's settings. These values leave out spin–orbit coupling, which hardly changes the ground state's gap. Unless it is said below, a deep level stays put while those edges move, so its depth changes by that edge's shift.", "At a charge of −2, with two unpaired electrons and 85% of the atoms' spin on one Ni, it has 4 N at 2.04 to 2.06 Å, where Sn had 4 N at 2.05 to 2.08 Å. At a charge of −1, with three unpaired electrons and 67% of the atoms' spin on one Ni, it has 4 N at 1.94 to 1.98 Å, where Sn had 4 N at 2.05 to 2.08 Å. At a charge of 0, with four unpaired electrons and 52% of the atoms' spin on one Ni, it has 4 N at 1.92 to 1.96 Å, where Sn had 4 N at 2.05 to 2.08 Å. At a charge of +1, with three unpaired electrons and 49% of the atoms' spin on one Ni, it has 4 N at 1.87 to 1.96 Å, where Sn had 4 N at 2.05 to 2.08 Å.", "By these energies the crystal can't form from N₂ at 1000 K and 1 bar (−1.03 eV for N), so, of the growths that its competing phases allow, the one that needs the least of that gas is taken, whether or not it is the best. These energies put the crystal 21 meV per atom above its competing phases of other formulas, which is within the functional's error, so it is taken as level with them, which narrows the chemical potentials' range or fixes them.", "At a charge of 0 the defect can capture an electron from the conduction-band bottom, which frees 1.41 eV. The atoms then move, by 0.5 amu^½ Å in mass-weighted distance, and give 0.25 eV to phonons, so the emission peaks at 1.16 eV. Of that relaxation, 0.15 eV is the correction for the cell's size, mostly for the ions' polarisation beyond it. The motion and its forces are only those within the cell. By the forces that set off that motion, the phonons' mean energy is 77 meV, and so the Huang–Rhys factor is 3.2. That makes the band 0.32 eV wide at half its height in the cold, and 0.34 eV at 300 K. The two states' parabolas cross 1.4 eV up, which is the classical barrier to capture without light. Any error in HSE06's gap passes into these energies. Stiff modes rule the phonons' mean energy, so the Huang–Rhys factor is a lower bound. This isn't the light of a transition within Ni's own d or f shells, which wasn't calculated. In our tests in GaN, this method's emission peaks were 0.15 to 0.9 eV too low.", "Where Ni has a partly filled d or f shell, its levels are less sure, since r²SCAN misplaces such a shell. At a charge of +3 a state with three unpaired electrons lay lowest in PBEsol, but had some of its charge in a band. So the one that was kept, with one unpaired electron, may be an excited state, and that charge more stable than it seems. That near the conduction-band bottom, and at so high a charge, (−1/−2) may not lie in the gap at all, given the error of the correction for the cell's size.", "With the Fermi level at the valence-band top, the formation energy is 5.43 eV at a charge of +4, 4.82 eV at +3, 11.52 eV at −3 and 16.33 eV at −4. By these runs those charges are never stable, and in a larger cell the defect may not keep them.", "At a charge of +2, where it isn't stable, the last carriers may be the band's own, which only so small a cell holds near the defect. The level (+1/0) lies inside r²SCAN's own valence band, and would leave the gap if it moved with that edge to HSE06's. The level (−1/−2) lies inside r²SCAN's own conduction band, and would leave the gap if it moved with that edge to HSE06's. Only the nearest neighbours are listed, so longer bonds may be left out. HSE06 often makes so wide a gap too narrow, by a few tenths of an eV or, in the widest, by over 2 eV, so levels may lie further from one edge or both than is given, and one just inside the true gap may be missed. The edges' error also passes into the formation energies of charged states, and of those with a shallow or localised carrier."]}, "run_times": {"this_property": ["Our DFT code, r²SCAN single point (16 atoms, 48 k-points): 18 s on 4 vCPUs (Intel Xeon Platinum 8124M).", "Our DFT code, HSE06 single point (16 atoms, 54 k-points): 41 s on 16 vCPUs (AMD EPYC).", "Our DFT code, r²SCAN single point with band energies (16 atoms, 108 k-points, bands at 4 k-points): 18 s on 4 vCPUs (AMD EPYC).", "Our DFT code, r²SCAN DFPT Γ-point phonons, permittivity and Born charges with their ground state (16 atoms, 96 k-points, further k-points of its own for the field's response): 69 s on 16 vCPUs (AMD EPYC).", "pydefect, finite-size charge corrections, 53 runs: 2 to 3 s each on 4 vCPUs, summing to 2.0 min.", "Its runs, timed or not, include those on the perfect crystal, and any on an element, but not those behind its hull of competing phases."]}}